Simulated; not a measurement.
{"formula": "CrMnZn2", "space_group": "Pm", "property": "magnetocrystalline anisotropy and orbital moments", "method": {"name": "r²SCAN with spin–orbit coupling, in the projected form, by second variation, summed by tetrahedra, without the spins' canting", "program": "dft", "known_error": "On 20 ferromagnetic metals in our tests, given their measured structures and orders, it had the measured easy direction for 16 and the anisotropy constant within a factor of two for 10, but another order can reverse its sign. r²SCAN has no unique form for spins that can tilt. On 60 random magnets with small cells, in the DFT code but with smearing, older PAW data and coarser k-meshes, the spin–orbit part in its multicollinear form, which we trust less, differed from the projected form's by a median of 21%, and had the other sign for 6."}, "notes": ["These values belong to the calculated collinear order, which may well not be the real one, and another order would have others.", "In the calculated order, spins are opposed in all of the Cr–Mn pairs at 2.59 Å and in all of the Cr–Cr pairs at 2.67 Å. The real crystal's pattern can be another.", "The remaining notes are on the crystal's structure and ground state.", "r²SCAN puts the magnetic metals Cr, Fe and Co too low in energy beside many of their compounds, so one that has been made can seem unstable, most of all where that element is among its competing phases.", "r²SCAN can give a metal moments that are too large, or that the real one lacks, and can choose the wrong order."], "values": {"anisotropy_constant_MJ_per_m3": 0.4, "anisotropy_energy_meV_per_magnetic_atom": 0.071, "easy_axis": "[102]", "hard_axis": "[1 0 −0.07]", "direction_is_clear_of_the_k_point_error": true, "orbital_moments_μB": {"spins along [102]": {"Cr": -0.016, "Mn": 0.009}, "spins along b": {"Cr": -0.016, "Mn": 0.008}}}, "structure": {"cell": {"a": 2.665, "b": 4.261, "c": 5.013, "beta": 97.61}, "sites": [["Cr", "1a", 0, 0, 0], ["Mn", "1b", 0.1802, 0.5, 0.736], ["Zn", "1a", 0.558, 0, 0.5019], ["Zn", "1b", 0.6066, 0.5, 0.2333]], "relaxed_in": "r²SCAN", "starting_structure": "a calculated one from the Alexandria database"}, "ground_state": {"method": "r²SCAN", "program": "dft", "energy_above_hull_meV_per_atom": 69, "magnetic_order": "antiferromagnetic"}, "notes_on_the_results": {"notes": ["Spin–orbit coupling is added to the collinear state by second variation. In r²SCAN the spin moments within atomic spheres are Cr ±3.19, Mn ±3.62 μB. The magnetic atoms are taken to be those of Cr and Mn.", "The easiest direction is [102]. Spins along b cost 0.071 meV per magnetic atom more, and along [1 0 −0.07], the hardest, 0.115. The barrier between the first two is K = 0.40 MJ/m³.", "In meV per magnetic atom, the energy along b less that along [102] is made of +0.0397 from spin–orbit coupling in second variation with smearing, −0.0003 from removing the smearing and +0.0311 from the dipolar fields between the atoms (without a sample's shape). Half the change in each element's spin–orbit energy is Cr +0.0079, Mn +0.0196, Zn +0.0120. That splits what two elements cause together equally between them, and would add up to the first part if second order were exact.", "Orbital moments are means over a site's atoms, projected on orthogonalised (Löwdin) atomic orbitals, in second variation, and positive where parallel to the atom's spin.", "The dipolar part is summed over the spin density of the run without spin–orbit coupling. It leaves out each atom's field on itself, taking an atom to be all the points that lie nearest to it. With touching spheres as the atoms, it would be +0.0326 meV per magnetic atom, in place of +0.0311.", "In its projected form, r²SCAN sees the spin density only along the direction that is being tested, so a tilt of the spins away from that direction has no exchange field. Symmetry lets the spins cant when they lie along some of these directions. The projected form leaves out the energy of that canting, which can exceed the whole anisotropy, and reverse its sign.", "The finest k-mesh has 2,800 points. The directions' energies are summed on it by tetrahedra, which have no smearing but converge more slowly with the k-mesh. The density, the spin and orbital moments and the elements' shares have a Gaussian smearing of 0.1 eV. The PAW data and the cutoff, of 528 eV, are the defaults of the DFT code.", "The anisotropy is for 0 K, and includes the dipolar energy. We haven't tested the orbital moments against measurements. The anisotropy belongs to the distorted crystal, and can be quite different in space group P4mm, with which the relaxation began.", "The remaining notes are on the crystal's structure and ground state.", "The crystal's relaxation began in space group P4mm with 4 atoms in the primitive cell, and didn't keep that symmetry."]}, "run_times": {"this_property": ["r²SCAN single point (8 atoms, 350 k-points, spin-polarised): 69 s on 4 vCPUs (Intel Xeon).", "NumPy and SciPy, dipolar sum over the spin density: 6 s on 4 vCPUs (Intel Xeon).", "r²SCAN single point with force-theorem magnetic anisotropy, continued from the converged state (8 atoms, 350 k-points, 2,800-point k-mesh for the non-self-consistent bands, spin-polarised): 18 min on 4 vCPUs (Intel Xeon).", "Together these used 77 vCPU-minutes."]}}